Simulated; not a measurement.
{"material": "amorphous SiO₂/largely crystalline HfO₂ with an oxide layer of 50% Gd and 50% Sm", "family": "dipole layers between amorphous silica and largely crystalline hafnia", "design": {"dopant": "Sm", "codopant": "Gd", "share": 50}, "added_cations_1e14_per_cm2": {"Gd": 3.63, "Sm": 3.63}, "method": "Learned potentials made this structure. NEP89 quenched the two films, and PET-MAD relaxed them, and then, with every mass set to 25 u, melted the middle of the stack at 5000 K, held it at 3200 K for 4.5 ps, cooled it to 1400 K in 9 ps and then to 100 K, and relaxed it. r²SCAN in VASP at 420 eV (PAW, Γ point, dipole correction) then relaxed it for up to 12 steps, towards 0.12 eV/Å. Atoms tagged 0 stayed where the potentials put them, and those tagged 2 moved as one body. A threshold shift is the vacuum step of a blank, which is the same stack with a layer of HfO₂, less this stack's. The learned potential is poor for open 4f shells, so it melted Y in place of Gd, and only the DFT relaxation tells the two apart. There Gd is trivalent, with its 4f electrons held in the core, so their levels are left out of the gap. The learned potential is poor for open 4f shells, so it melted Y in place of Sm, and only the DFT relaxation tells the two apart. There Sm is trivalent, with its 4f electrons held in the core, so their levels are left out of the gap. Our DFT code has no PAW file of Eu, Gd or Yb with 4f in the core, so VASP calculated these cells. The undoped ones are our DFT code's.", "check_against_measurements": "This method missed its check: for six elements, differences between mean shifts were 0.32 V off, where 0.25 was allowed and predicting no change gives 0.44. That supports a large change's direction, and not its size. The other quantities are unchecked. Measured with Gd alone, in other stacks: about −0.35 V from a cap of unknown dose, though +0.11 V without the gate's silicon overlayer (Caraveo-Frescas et al., Applied Physics Letters, 2012). No measured shift was compared for Sm.", "limits": "There is no silicon channel, gate metal or fixed charge, and the layer was put at the interface by hand. The potentials have no explicit long-range electrostatics. PET-MAD's energies favour large dipoles more than r²SCAN's do, so it probably exaggerates differences between layers. The slab's free faces can set its gap. The melt's height is fixed by an assumed volume for each oxide, which the added thickness mostly repeats.", "note": "This is one small glass. Its step scatters from glass to glass by 0.6 to 1.2 V, depending on the layer, so only the mean of many is a prediction. A state's shares are of its weight inside VASP's PAW spheres, and another division would give other shares.", "caution": "Some of these results are doubtful; see the notes after them.", "zero_of_the_shifts": "The blank only adds HfO₂ to HfO₂, which should shift nothing, yet its vacuum step lies 0.26 ± 0.05 V from that of the stack with no layer, for an unknown cause. So the zero of these shifts is unsure by about that much, and those from the blank were mostly more negative than the measured ones.", "threshold_shift_of_all_cells_V": {"mean": -0.564, "standard_error": 0.083, "cells": 127, "mean_from_the_stack_with_no_layer": -0.296}, "r2SCAN": {"vacuum_step_hafnia_less_silica_eV": 0.664, "slab_gap_eV": 3.45, "highest_filled_state_shares": {"Si": 0.0, "O": 0.95, "Hf": 0.05, "Sm": 0.0, "Gd": 0.0}, "lowest_empty_state_shares": {"Si": 0.29, "O": 0.52, "Hf": 0.01, "Sm": 0.01, "Gd": 0.17}, "threshold_shift_V": -2.505, "largest_force_left_eV_per_angstrom": 0.352, "dopants": {"Gd": {"effective_coordination_number": 5.0, "oxygen_bond_angstrom": 2.284, "share_of_its_oxygens_on_Si": 0.65, "share_of_its_oxygens_on_Hf": 0.3}, "Sm": {"effective_coordination_number": 6.36, "oxygen_bond_angstrom": 2.4, "share_of_its_oxygens_on_Si": 0.21, "share_of_its_oxygens_on_Hf": 0.83}}, "Si_O_Si_bridges": 43, "oxygens_on_one_Si": 11, "O_O_bonds": 0}, "structure_from_the_learned_potentials": {"cell_angstrom": [10.5, 10.5, 30.0], "elements": "Si O O O O Si Si O O O Si O Si O O Si Si O Si Si O O O O O O O Si O O Si O O O O O O O Si O Si Si O O Si O Si O O O O Si O O O O Si O O O Si O O Si O O Si O O Si Si Si O O O O Hf O O Hf Hf O O O O O Hf O O O O O Hf O O O Hf O O O O O O Hf O O Hf Hf Hf O O O O O Hf O O Hf Hf Hf O O Hf O O Hf O O O O Hf Hf O O Hf O Hf O Hf Hf O Hf Hf O O O Sm Sm O O O O Gd O Gd O Sm O O Gd Sm O Gd O", "tags": "11111010010010001101010101001101001111001001101010010010000111100101101111211121121112111212112221221111212212122111111222222121212211222212222211111111111111111111", "positions_angstrom": [[8.99, 4.665, 11.852], [5.726, 7.217, 12.041], [0.646, 0.915, 12.436], [0.545, 5.787, 14.501], [9.717, 4.037, 13.13], [1.683, 9.349, 6.197], [9.21, 6.753, 9.898], [3.358, 4.165, 8.793], [4.925, 0.256, 5.955], [8.08, 7.567, 10.742], [9.61, 0.079, 6.381], [5.833, 0.377, 8.421], [4.806, 2.332, 11.291], [0.012, 7.313, 9.073], [5.95, 8.423, 5.625], [5.747, 9.278, 8.691], [7.905, 2.176, 10.271], [4.285, 3.793, 11.758], [7.364, 8.308, 6.469], [4.464, 0.371, 14.015], [2.105, 6.207, 8.04], [3.416, 6.167, 12.727], [8.967, 1.576, 6.203], [8.148, 7.773, 13.346], [4.511, 8.769, 7.746], [5.408, 8.803, 10.159], [7.072, 8.589, 8.053], [4.584, 9.181, 6.152], [10.356, 9.061, 14.456], [1.923, 3.943, 12.999], [1.116, 0.447, 8.502], [4.604, 1.177, 12.437], [8.209, 4.13, 6.894], [3.106, 8.949, 5.474], [0.763, 3.2, 15.102], [8.092, 10.3, 13.528], [6.3, 2.196, 10.654], [7.317, 0.436, 16.101], [8.014, 2.541, 7.125], [8.266, 6.064, 8.794], [9.162, 9.079, 13.383], [0.682, 6.831, 7.669], [0.907, 7.991, 6.59], [8.848, 0.976, 10.837], [7.346, 7.096, 12.109], [1.533, 2.036, 8.487], [7.834, 0.975, 14.598], [8.243, 2.182, 8.697], [2.003, 5.014, 10.733], [2.145, 10.183, 7.509], [6.48, 2.259, 6.718], [10.2, 0.238, 11.324], [10.131, 0.107, 7.939], [10.202, 5.732, 7.013], [9.806, 9.263, 11.86], [7.892, 6.78, 6.3], [8.597, 5.654, 7.244], [3.987, 2.076, 7.527], [8.492, 9.428, 6.062], [9.835, 5.734, 11.003], [2.961, 4.8, 12.098], [3.895, 6.542, 9.923], [8.475, 3.541, 10.869], [5.31, 1.259, 7.159], [0.48, 10.253, 5.503], [3.615, 1.849, 10.163], [3.064, 2.584, 8.725], [0.915, 0.033, 10.097], [3.347, 8.609, 11.631], [2.675, 5.5, 9.36], [4.47, 7.678, 10.966], [0.65, 4.311, 13.942], [0.322, 10.126, 20.767], [8.941, 0.555, 18.924], [1.922, 9.32, 22.712], [8.017, 3.345, 19.887], [5.376, 10.218, 19.941], [6.32, 1.302, 19.093], [8.921, 9.32, 22.711], [5.26, 6.381, 20.246], [1.992, 8.862, 20.657], [3.673, 8.994, 24.525], [7.353, 2.74, 17.001], [3.829, 6.092, 18.205], [9.594, 8.355, 17.156], [1.918, 1.348, 22.511], [7.98, 4.335, 18.177], [6.327, 5.598, 18.603], [1.876, 9.427, 18.632], [5.422, 4.069, 22.711], [2.347, 1.775, 16.436], [8.922, 4.072, 22.714], [9.136, 6.572, 20.438], [3.56, 10.29, 20.804], [3.671, 1.301, 24.465], [0.17, 6.554, 24.476], [3.673, 10.433, 22.994], [5.481, 7.479, 16.485], [7.172, 6.552, 24.47], [1.923, 4.072, 22.709], [0.342, 0.466, 17.26], [7.092, 10.347, 20.971], [4.239, 0.221, 18.064], [1.193, 3.603, 17.095], [0.174, 3.742, 24.524], [7.194, 5.887, 20.901], [5.421, 7.848, 24.101], [0.171, 10.435, 22.995], [5.168, 5.37, 16.903], [7.17, 3.742, 24.526], [9.012, 5.958, 18.514], [0.171, 8.996, 24.524], [8.919, 1.348, 22.514], [3.866, 5.118, 20.841], [8.976, 1.433, 17.088], [2.832, 0.211, 13.879], [1.843, 2.786, 18.82], [5.569, 1.654, 17.071], [8.07, 1.496, 20.393], [8.921, 7.848, 24.101], [8.923, 6.6, 22.517], [3.673, 6.552, 24.473], [5.421, 2.597, 24.1], [5.419, 1.347, 22.514], [0.171, 1.302, 24.467], [2.245, 0.954, 18.168], [7.17, 8.994, 24.525], [8.528, 8.328, 19.577], [5.419, 6.595, 22.517], [5.707, 8.391, 19.182], [8.922, 2.597, 24.1], [1.921, 7.849, 24.105], [0.116, 5.256, 20.879], [9.356, 1.404, 15.09], [0.172, 5.187, 23.002], [5.423, 9.319, 22.709], [3.672, 5.186, 23.0], [7.172, 1.301, 24.471], [10.146, 9.312, 18.862], [7.172, 5.184, 22.999], [1.92, 6.6, 22.52], [1.922, 2.597, 24.097], [7.173, 10.435, 22.997], [3.671, 3.743, 24.524], [4.874, 1.307, 15.225], [2.729, 7.94, 15.813], [2.004, 5.643, 19.747], [3.8, 8.237, 17.734], [4.77, 3.416, 17.202], [5.137, 5.285, 14.85], [0.554, 7.6, 19.87], [3.402, 7.578, 20.151], [4.338, 7.424, 14.337], [5.124, 9.439, 13.956], [2.664, 0.086, 11.71], [7.385, 5.348, 16.362], [7.545, 7.537, 17.669], [7.633, 5.459, 12.436], [9.77, 3.269, 17.523], [0.673, 7.322, 15.936], [0.982, 0.83, 14.878], [7.121, 2.266, 13.984], [7.013, 4.349, 14.488], [1.301, 5.501, 17.46]]}, "structure_after_r2SCAN": {"cell_angstrom": [10.5, 10.5, 30.0], "elements": "Si O O O O Si Si O O O Si O Si O O Si Si O Si Si O O O O O O O Si O O Si O O O O O O O Si O Si Si O O Si O Si O O O O Si O O O O Si O O O Si O O Si O O Si O O Si Si Si O O O O Hf O O Hf Hf O O O O O Hf O O O O O Hf O O O Hf O O O O O O Hf O O Hf Hf Hf O O O O O Hf O O Hf Hf Hf O O Hf O O Hf O O O O Hf Hf O O Hf O Hf O Hf Hf O Hf Hf O O O Sm Sm O O O O Gd O Gd O Sm O O Gd Sm O Gd O", "tags": "11111010010010001101010101001101001111001001101010010010000111100101101111211121121112111212112221221111212212122111111222222121212211222212222211111111111111111111", "positions_angstrom": [[9.043, 4.682, 11.877], [5.858, 7.335, 12.1], [0.712, 1.011, 12.409], [0.481, 6.007, 14.363], [9.982, 4.017, 12.968], [1.683, 9.349, 6.197], [9.218, 6.749, 9.901], [3.358, 4.165, 8.793], [4.925, 0.256, 5.955], [8.146, 7.584, 10.774], [9.61, 0.079, 6.381], [5.833, 0.377, 8.421], [4.864, 2.419, 11.232], [0.012, 7.313, 9.073], [5.95, 8.423, 5.625], [5.747, 9.278, 8.691], [7.935, 2.225, 10.277], [4.383, 3.892, 11.688], [7.364, 8.308, 6.469], [4.544, 0.735, 14.036], [2.105, 6.207, 8.04], [3.69, 6.353, 12.345], [8.967, 1.576, 6.203], [8.25, 7.881, 13.382], [4.511, 8.769, 7.746], [5.335, 8.761, 10.142], [7.072, 8.589, 8.053], [4.584, 9.181, 6.152], [10.409, 9.261, 14.427], [2.181, 4.266, 13.165], [1.116, 0.447, 8.502], [4.664, 1.338, 12.415], [8.209, 4.13, 6.894], [3.106, 8.949, 5.474], [0.808, 3.416, 15.094], [8.118, 10.413, 13.551], [6.321, 2.218, 10.572], [7.234, 0.749, 16.082], [8.014, 2.541, 7.125], [8.266, 6.064, 8.794], [9.203, 9.223, 13.382], [0.682, 6.831, 7.669], [0.907, 7.991, 6.59], [8.914, 1.06, 10.832], [7.452, 7.149, 12.18], [1.533, 2.036, 8.487], [7.819, 1.149, 14.544], [8.243, 2.182, 8.697], [2.026, 4.991, 10.745], [2.145, 10.183, 7.509], [6.48, 2.259, 6.718], [10.257, 0.319, 11.324], [10.131, 0.107, 7.939], [10.202, 5.732, 7.013], [9.835, 9.356, 11.855], [7.892, 6.78, 6.3], [8.597, 5.654, 7.244], [3.987, 2.076, 7.527], [8.492, 9.428, 6.062], [9.865, 5.719, 10.96], [3.094, 4.911, 12.032], [3.866, 6.587, 9.857], [8.421, 3.613, 10.882], [5.31, 1.259, 7.159], [0.48, 10.253, 5.503], [3.647, 1.902, 10.155], [3.064, 2.584, 8.725], [0.95, 0.041, 10.088], [3.475, 8.68, 11.839], [2.675, 5.5, 9.36], [4.439, 7.574, 11.102], [0.742, 4.51, 13.912], [0.285, 10.657, 20.67], [8.852, 1.018, 18.86], [1.83, 9.9, 22.608], [7.827, 3.799, 19.674], [5.301, 10.718, 19.881], [6.298, 1.729, 18.932], [8.828, 9.9, 22.607], [5.192, 6.899, 20.164], [1.903, 9.258, 20.639], [3.58, 9.574, 24.421], [7.267, 3.177, 16.692], [3.697, 6.569, 18.15], [9.622, 8.878, 17.099], [1.826, 1.927, 22.407], [7.851, 4.815, 17.986], [6.223, 6.109, 18.506], [1.782, 9.896, 18.608], [5.329, 4.648, 22.607], [2.421, 2.166, 16.639], [8.83, 4.652, 22.61], [9.008, 7.053, 20.332], [3.434, 10.832, 20.672], [3.579, 1.881, 24.361], [0.078, 7.133, 24.372], [3.581, 11.013, 22.89], [5.347, 7.898, 16.35], [7.079, 7.132, 24.366], [1.83, 4.652, 22.605], [0.308, 1.078, 17.351], [7.008, 10.925, 20.882], [4.168, 0.705, 18.066], [1.068, 3.872, 17.079], [0.082, 4.322, 24.42], [7.105, 6.387, 20.807], [5.329, 8.427, 23.997], [0.078, 11.015, 22.891], [5.024, 5.864, 16.86], [7.078, 4.322, 24.422], [8.908, 6.401, 18.401], [0.078, 9.575, 24.42], [8.827, 1.928, 22.41], [3.838, 5.625, 20.773], [8.858, 1.852, 17.023], [2.929, 0.462, 13.902], [1.725, 3.323, 18.912], [5.474, 2.097, 17.044], [8.04, 2.015, 20.31], [8.828, 8.428, 23.998], [8.83, 7.179, 22.413], [3.58, 7.132, 24.369], [5.328, 3.176, 23.996], [5.327, 1.927, 22.41], [0.079, 1.882, 24.363], [2.202, 1.429, 18.405], [7.077, 9.573, 24.421], [8.449, 8.818, 19.498], [5.327, 7.175, 22.413], [5.654, 8.91, 19.106], [8.829, 3.176, 23.996], [1.828, 8.429, 24.001], [-0.048, 5.728, 20.814], [9.326, 1.601, 15.076], [0.079, 5.767, 22.898], [5.33, 9.898, 22.605], [3.58, 5.765, 22.896], [7.08, 1.88, 24.368], [10.082, 9.801, 18.834], [7.08, 5.764, 22.895], [1.828, 7.179, 22.416], [1.829, 3.176, 23.993], [7.08, 11.014, 22.894], [3.579, 4.322, 24.421], [4.856, 1.848, 15.132], [2.592, 8.302, 15.682], [1.897, 5.9, 19.686], [3.672, 8.76, 17.664], [4.81, 3.894, 17.195], [4.899, 5.644, 14.829], [0.448, 8.078, 19.832], [3.382, 8.103, 20.112], [4.282, 7.832, 14.26], [5.254, 9.831, 14.124], [2.747, 0.16, 11.732], [7.22, 5.78, 16.236], [7.459, 8.085, 17.505], [7.756, 5.52, 12.544], [9.613, 3.7, 17.41], [0.576, 7.527, 15.911], [1.03, 1.002, 15.012], [7.148, 2.39, 13.8], [6.688, 4.428, 14.573], [1.244, 5.764, 17.333]]}, "notes_on_the_results": {"known_limit": "Where our DFT code holds a lanthanide's 4f shell in the core, it uses pslibrary's PAW files with an added f projector. That projector was set by agreement with VASP, so a repeat in VASP isn't wholly independent. "}, "run_times": ["melt and quench of 2 cells with the learned potential PET-MAD, 64 runs (164 atoms): 3,923 to 6,856 s each on 4 vCPUs (AMD EPYC).", "r²SCAN relaxation in VASP, 127 runs (164 atoms): 1,276 to 7,498 s each on 16 vCPUs (AMD EPYC, Intel Xeon).", "HSE06 single point in VASP, 4 runs (164 atoms): 1,474 to 2,266 s each on 16 vCPUs (AMD EPYC)."]}